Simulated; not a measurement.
{"formula": "Li8PbO6", "space_group": "R-3", "property": "elastic stiffness", "method": {"name": "r²SCAN, from the stresses under strains of about 1% with the atoms relaxed, at 0 K", "program": "dft", "known_error": "In our tests of r²SCAN on semiconductors and insulators without moments, the bulk modulus was typically 6% from the measured one (167 crystals), and the shear modulus 4%, mostly too high (57)."}, "notes": ["The constants are the independent ones, in Voigt's notation, with x along a and y in the plane of a and b.", "The first three moduli are a polycrystal's, as Hill's means of Reuss's and Voigt's bounds, and they give the sound speeds and the Debye temperature. The hydrostatic bulk modulus is a single crystal's, in the limit of zero pressure. The minimum conductivity is Cahill's estimate of what vibrations alone would carry in the same solid fully disordered, at high temperature, and isn't the crystal's.", "An elastically stable crystal can still have unstable vibrations.", "The values leave out spin–orbit coupling.", "The remaining notes are on the crystal's structure and ground state.", "The gap in r²SCAN is typically 20 to 30% too narrow, by our tests."], "values": {"bulk_modulus_GPa": 91.0, "shear_modulus_GPa": 56.0, "young_modulus_GPa": 139, "poisson_ratio": 0.24, "elastically_stable": true, "elastic_constants_GPa": {"C11": 170, "C12": 55.4, "C13": 48.9, "C33": 173, "C44": 62.2, "C14": -1.2, "C15": -24.2}, "density_g_per_cm3": 4.33, "hydrostatic_bulk_modulus_GPa": 91.0, "bulk_modulus_bounds_GPa": [91.0, 91.0], "shear_modulus_bounds_GPa": [51.8, 60.2], "universal_anisotropy_index": 0.81, "bulk_over_shear_modulus": 1.62, "young_moduli_along_x_y_z_GPa": [128, 128, 152], "linear_compressibilities_along_x_y_z_per_TPa": [3.64, 3.64, 3.71], "longitudinal_sound_speed_km_per_s": 6.18, "transverse_sound_speed_km_per_s": 3.6, "mean_sound_speed_km_per_s": 3.99, "debye_temperature_K": 568, "minimum_lattice_thermal_conductivity_W_per_m_K": 1.7}, "structure": {"cell": {"a": 5.521, "c": 15.626}, "sites": [["Li", "6c", 0, 0, 0.3491], ["Li", "18f", 0.0199, 0.3712, 0.8787], ["Pb", "3a", 0, 0, 0], ["O", "18f", 0.0083, 0.3559, 0.7507]], "relaxed_in": "r²SCAN", "starting_structure": "a measured one from the Crystallography Open Database"}, "ground_state": {"method": "r²SCAN", "program": "dft", "energy_above_hull_meV_per_atom": 0, "magnetic_order": "none"}, "run_times": {"this_property": ["r²SCAN relaxation in a fixed cell for the elastic constants, 5 runs (15 atoms, 162 k-points): from 7 s (3 steps) to 15 s (4 steps) on 16 vCPUs (AMD EPYC), summing to 56 s."]}}